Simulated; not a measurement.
{"formula": "CaGa4", "space_group": "I4/mmm", "property": "optical response and colour of a metal", "method": {"name": "r²SCAN", "program": "dft", "known_error": "In our tests on 21 metals, its reflectance near 633 nm missed the measured one by 4 percentage points in the median, but by 19 to 28 in copper, TiN and AuAl₂, and in an earlier test by 38 in VN."}, "notes": ["The spectrum is that of independent particles, without local fields or spin–orbit coupling. The free electrons' damping isn't calculated, but taken as 0.1 eV. The transitions between bands are smeared by 0.1 eV, and their lifetimes, which would smooth peaks and dips, are left out.", "A reflectance is a flat surface's at normal incidence, and the colour is that of its mirror reflection in daylight. They and ε are means over polarisations. The film is free-standing and has that mean ε, and the sunlight is AM1.5G. The sphere is far smaller than the wavelength, and a value for a range is a mean over photon energy.", "The lowest plasmon is taken as the first energy at which ε₁ rises through zero with an ε₂ under 2, or under 5 if that zero is sharp. The strongest peak of energy loss can lie far higher. Over 8 eV ε₁ often grazes zero, so the plasmon can be many eV wide, and another zero could have counted. Its energy hasn't been tested against measurement."], "structure": {"cell": {"a": 4.32, "c": 10.628}, "sites": [["Ca", "2a", 0, 0, 0], ["Ga", "4d", 0, 0.5, 0.25], ["Ga", "4e", 0, 0, 0.385]], "relaxed_in": "r²SCAN", "starting_structure": "a calculated one from the Materials Project"}, "values": {"unscreened_plasma_energy_of_free_electrons_eV": 5.07, "least_unscreened_plasma_energy_over_polarisations_eV": 2.93, "polarisation_of_plasmon_and_onset": "across c", "lowest_plasmon_eV": 13.42, "interband_onset_eV": null, "reflectance_percent": {"450 nm": 63, "550 nm": 61, "633 nm": 58, "650 nm": 58}, "permittivity_at_633_nm": {"ε1": 5.4, "ε2": 31}, "interband_ε2": {"0.5 eV": 48, "0.75 eV": 22, "1 eV": 17, "1.25 eV": 16, "1.5 eV": 23, "2 eV": 31, "3 eV": 23, "5 eV": 5.5}, "colour_CIELAB": {"L*": 82, "a*": 0, "b*": -2, "C*": 2}, "sunlight_absorbed_by_an_opaque_piece_percent": 37, "daylight_through_a_10_nm_film_percent": 13, "width_of_hyperbolic_range_eV": 0.28, "absorption_of_a_small_sphere_in_water_um2_per_um3": {"400 to 700 nm": 9.0, "700 to 1350 nm": 4.4}, "mean_interband_ε2_from_800_to_2500_nm": 21}, "ground_state": {"method": "r²SCAN", "program": "dft", "energy_above_hull_meV_per_atom": 0, "magnetic_order": "none"}, "notes_on_the_results": {"notes": ["The free electrons' plasma energy is 5.07 eV (5.9 across c and 2.9 along c). The plasmon is given for light polarised across c, where the crystal conducts best. That polarisation's ε₁ first rises through zero at 1.53 eV, but with an ε₂ of 19 that is too damped to count as a plasmon. The lowest zero that is sharp, or has little loss, is the plasmon at 13.42 eV.", "Up to 8 eV, the mean ε₂ of the transitions between bands has a local peak of 31 at 2.1 eV. For light polarised across c, the ε₂ of the transitions between bands is already over 1 at 0.3 eV, the lowest energy that is looked at, so no onset is given. A clear window, in which it stays under 1 just above the plasmon, is looked for only where the plasmon lies under 5 eV.", "At 633 nm, depending on the polarisation, it reflects 58% across c and 60% along c, a contrast of 2 points.", "The absorption of a small sphere of it in water has no strong, clear peak between 0.5 and 5 eV, but rises to 70 μm² per μm³ by 5 eV. The sphere's plasmon needs ε₁ near −3.5 and a small ε₂.", "From 0.75 eV to 1.03 eV the crystal is hyperbolic: ε₁ is negative for one polarisation and positive for another, and in both larger in size than ε₂. The loss matters least at 0.87 eV, where ε is −44 + 29i across c and 17 + 11i along c. Its lower end is set by the positive ε₁, and just beyond it ε is 12 + 13i along c. Its upper end is set by the negative ε₁, and just beyond it ε is −24 + 25i across c."]}, "run_times": {"this_property": ["r²SCAN single point with independent-particle optics (5 atoms, 576 k-points, 35 empty bands): 76 s on 4 vCPUs (AMD EPYC 9R45)."]}}